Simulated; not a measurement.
{"formula": "NaAgPuBr6", "space_group": "P-31c", "property": "electric field gradients and quadrupole couplings", "method": {"name": "r²SCAN+U (U = 1 eV on Pu)", "program": "dft", "known_error": "In our tests on 74 crystals, none a known magnet or with a U, 83 quadrupole couplings lay typically 10% from the measured ones, but small ones can be far off, and in four salts with nearly degenerate d orbitals Fe's Mössbauer splittings were mostly 1.6 to 3 times too large."}, "notes": ["The gradients are for atoms at rest. Vzz is the tensor's principal value of largest size. A coupling is the size of eQVzz/h, for the isotope's tabulated quadrupole moment Q (Stone, IAEA, INDC(NDS)-0833, 2021).", "Spin–orbit coupling is left out, which can move the gradients at and beside Pu. In our tests it moved some heavy elements' by next to nothing, and Bi's in Bi₂Se₃ by over half.", "The gradients are those of the magnetic state, whose order, uneven filling of the orbitals or slight distortion can give a site a gradient or an asymmetry that the structure's symmetry forbids. Where it makes a site's atoms differ, the largest is given. An NQR line leaves out the hyperfine field of that order, which would split it.", "The remaining notes are on the crystal's structure and ground state.", "r²SCAN+U can choose the wrong magnetic order, or give one to a crystal that really has none."], "caution": "The crystal's structure or ground state is in some doubt; see the notes after the results.", "values": {"sites": {"Na": {"Vzz_1e21_V_per_m2": 0.028, "asymmetry": 0.0, "isotope": "23Na", "quadrupole_coupling_size_MHz": 0.071, "highest_NQR_line_MHz": 0.035}, "Ag": {"Vzz_1e21_V_per_m2": -0.156, "asymmetry": 0.0}, "Pu": {"Vzz_1e21_V_per_m2": null}, "Br": {"Vzz_1e21_V_per_m2": 15.4, "asymmetry": 0.73, "Vzz_axis": "at 19° to its shortest bond (to Pu)", "isotope": "79Br", "quadrupole_coupling_size_MHz": 115, "highest_NQR_line_MHz": 62.4}}}, "structure": {"cell": {"a": 7.096, "c": 12.877}, "sites": [["Na", "2c", "1/3", "2/3", 0.25], ["Ag", "2b", 0, 0, 0], ["Pu", "2d", "2/3", "1/3", 0.25], ["Br", "12i", 0.0194, 0.3485, 0.6232]], "relaxed_in": "r²SCAN+U (U = 1 eV on Pu)", "starting_structure": "a calculated one from the Alexandria database"}, "ground_state": {"method": "r²SCAN+U", "program": "dft", "energy_above_hull_meV_per_atom": 17, "magnetic_order": "ferromagnetic", "kind_of_order_is_decided_in_this_method": false}, "notes_on_the_results": {"notes": ["In 10²¹ V/m², Vzz comes out as −18.0 (asymmetry 0.00) at Pu. That isn't given as a value, since the f shell may be partly filled, and this calculation can't be relied on for which of its orbitals are filled.", "By Löwdin's projections, Br's p orbital along the axis of Vzz holds 1.71 electrons, and the two across it 1.83 each on average. These counts move charge from anions to cations, so they compare only between sites with like neighbours, and to about 0.03 electron. In our tests an imbalance of under 0.2 electron followed the gradient poorly.", "The remaining notes are on the crystal's structure and ground state.", "The ground state's moments on plutonium are the spins alone, without the orbital moments that spin–orbit coupling brings. The real moments on plutonium, and their order, may be quite different, or they may vanish.", "The magnetic order is undecided, since the lowest states are too close to rank with confidence. The spins lie 7.1 Å or more apart and hardly couple, so they would be paramagnetic at all but the lowest temperatures.", "The electrons with a U may settle in several states, and this is the lowest that a search found in this cell."]}, "run_times": {"this_property": ["r²SCAN+U single point with electric field gradients (18 atoms, 108 k-points, spin-polarised): 34 s on 16 vCPUs (Intel Xeon).", "r²SCAN+U single point (18 atoms, 108 k-points, spin-polarised): 51 s on 16 vCPUs (Intel Xeon).", "Together these used 23 vCPU-minutes."]}}